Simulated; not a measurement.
{"formula": "Ba3MgRuIrO9", "space_group": "P-3m1", "property": "altermagnetism and spin splitting", "method": {"name": "r²SCAN", "program": "dft", "known_error": "Its classing of a given order agreed with a second analysis for all 137 antiferromagnets in our tests, so it is as sure as the calculated order and structure."}, "notes": ["These values belong to the calculated collinear order, which may well not be the real one, and another order would have others.", "The values leave out spin–orbit coupling.", "The remaining notes are on the crystal's structure and ground state.", "With spin–orbit coupling a gap in r²SCAN is usually too narrow, so it needn't be nearer the real one than the gap without.", "The magnetic orders were compared without spin–orbit coupling, which is strong on Ru and Ir, and can change which is lowest.", "r²SCAN can choose the wrong magnetic order, or give one to a crystal that really has none."], "caution": "The crystal's structure or ground state is in some doubt; see the notes after the results.", "values": {"is_altermagnet": false, "largest_spin_moment_within_a_sphere_μB": 1.39}, "structure": {"cell": {"a": 5.773, "c": 14.212}, "sites": [["Ba", "2c", 0, 0, 0.2488], ["Ba", "2d", "1/3", "2/3", 0.0883], ["Ba", "2d", "1/3", "2/3", 0.41], ["Mg", "1a", 0, 0, 0], ["Mg", "1b", 0, 0, 0.5], ["Ru", "2d", "1/3", "2/3", 0.6531], ["Ir", "2d", "1/3", "2/3", 0.8448], ["O", "6i", 0.1717, 0.8283, 0.583], ["O", "6i", 0.1709, 0.8291, 0.9181], ["O", "6i", 0.484, 0.516, 0.7498]], "relaxed_in": "r²SCAN", "starting_structure": "a calculated one from the Materials Project"}, "ground_state": {"method": "r²SCAN", "program": "dft", "energy_above_hull_meV_per_atom": 3, "magnetic_order": "antiferromagnetic"}, "notes_on_the_results": {"notes": ["In the calculated order, spins are opposed in all of the Ir–Ru pairs at 2.73 Å. The real crystal's pattern can be another.", "It isn't an altermagnet, since a translation takes one spin's atoms to the other's, which makes the two spins' bands the same at every k-point. None of the orders that were searched is one.", "The remaining notes are on the crystal's structure and ground state.", "In its magnetic order, a distortion strains the crystal by up to 0.4% and shifts atoms by up to 0.02 Å, which is averaged out in the structure that is given.", "Without a U, the gap in r²SCAN of a compound with moments on an open d shell can be several times too narrow."]}}